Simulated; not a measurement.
{"formula": "TiO", "space_group": "P-62m", "property": "relaxed structure and formation energy", "method": {"name": "r²SCAN", "program": "dft", "known_error": "On oxides and halides in our tests, it missed measured formation enthalpies by 0.07 eV per atom and volumes by 1% on average."}, "notes": ["A learned potential took the relaxation's first steps, and DFT finished it. No distortion of lower symmetry was looked for, except any that an order of spins or orbitals brings, so the crystal may be unstable against one.", "The hull is built from a list of measured and predicted phases of these elements, in the same method. Most of those were relaxed by a learned potential and then loosely by DFT, which in a few left the potential's cell as it was.", "In our tests the cohesive energies of 22 transition metals missed by 0.4 eV per atom on average, and a compound carries its elements' errors in proportion.", "The states at the Fermi level are averaged over about 0.1 eV.", "A label such as Ti1 counts that element's sites, in the structure's order.", "The formation energy is relative to ω-Ti (lower in r²SCAN than its usual form) and O₂ molecules."], "caution": "Some of these results are doubtful; see the notes after them.", "structure": {"cell": {"a": 4.979, "c": 2.866}, "sites": [["Ti", "1a", 0, 0, 0], ["Ti", "2d", "1/3", "2/3", 0.5], ["O", "3f", 0.3942, 0, 0]], "relaxed_in": "r²SCAN", "before_relaxation": {"source": "a calculated one from the Materials Project", "space_group": "P-62m", "cell": {"a": 4.989, "c": 2.873}, "sites": [["Ti", "1a", 0, 0, 0], ["Ti", "2d", "1/3", "2/3", 0.5], ["O", "3f", 0.3944, 0, 0]]}}, "values": {"formation_energy_eV_per_atom": -2.804, "energy_above_hull_meV_per_atom": 0, "cohesive_energy_eV_per_atom": 6.57, "band_gap_eV": 0.0, "states_at_fermi_level_per_eV_per_atom": 0.09, "unenhanced_sommerfeld_coefficient_mJ_per_K2_per_mol_of_atoms": 0.22, "density_g_per_cm3": 5.17, "volume_Å3_per_atom": 10.26, "magnetic_order": "none", "dimensions_of_bonding": 3, "is_polar": false, "nearest_neighbours_Å": {"Ti–O": 1.96}, "neighbours": {"Ti1": "3 O at 1.96 Å and 2 Ti at 2.87 Å [TiO₃ trigonal plane]", "Ti2": "6 O at 2.10 Å and 5 Ti at 2.87 Å [TiO₆ trigonal prism]", "O": "5 Ti (1 at 1.96 and 4 at 2.10 Å)"}, "lowest_mixture_of_other_formulas": [{"formula": "Ti6O7", "space_group": "C2/m", "share_of_atoms": 0.812, "formation_energy_eV_per_atom": -2.907, "structure_is_from": "OQMD"}, {"formula": "Ti2O", "space_group": "Pnnm", "share_of_atoms": 0.188, "formation_energy_eV_per_atom": -1.986, "structure_is_by_analogy": true}], "energy_above_that_mixture_meV_per_atom": -70}, "measured": ["Measured on TiO (phase not stated): cohesive energy 1238.8 kJ/mol, or 6.4197 eV per atom (standard enthalpy of atomisation at 298 K).", "Measured on TiO (phase not stated): cohesive energy 6.4197 eV per atom (atomisation enthalpy at 298 K).", "Measured on TiO (phase not stated): cohesive energy 1238.8 kJ/mol (standard enthalpy of atomisation at 298 K).", "Measured on TiO (cubic, Fm-3m): density 4.93 g/cm³.", "Measured on TiO (rock salt, Fm-3m): density 4888 kg/m³.", "Measured on TiO (NaCl structure, Fm-3m): density 4.93 g/cm³ (about 16% of lattice sites vacant).", "Measured on TiO (α): formation enthalpy -519 kJ/mol (298 K).", "Measured on TiO (phase not stated): formation enthalpy -542.7 kJ/mol, or -2.812 eV/atom (298.15 K).", "Measured on TiO (phase not stated): formation enthalpy -518.4 kJ/mol (298 K).", "Measured on TiO (Fm-3m): volume 9.11 Å³/atom (diffraction).", "Measured on TiO (Fm-3m): volume 9.89 Å³/atom (diffraction)."], "notes_on_the_results": {"notes": ["In r²SCAN+U the crystal comes out antiferromagnetic instead.", "Another structure of this formula, a measured one (COD 1100042) in space group C2/m, lies 55 meV per atom above the crystal.", "The relaxed crystal is itself among the listed phases, one from the Materials Project, and the Materials Project or the COD lists a sample in its space group.", "No lower state came from starting with parallel or opposed spins.", "Its electrons could fill whole bands, but these overlap the next by at least 1.34 eV."]}, "run_times": {"relaxation_and_ground_state": ["r²SCAN single point, 10 runs: from 2 s (6 atoms, 360 k-points, light settings) to 22 s (12 atoms, 180 k-points, spin-polarised, light settings) on 4 vCPUs (AMD EPYC), summing to 98 s.", "r²SCAN relaxation (6 atoms, 832 k-points, 6 steps): 26 s on 4 vCPUs (AMD EPYC).", "r²SCAN single point with band energies (6 atoms, 896 k-points, bands at 276 k-points): 18 s on 4 vCPUs (AMD EPYC).", "Together these used 9.5 vCPU-minutes."]}}